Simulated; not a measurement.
{"formula": "Sr4MgSi2N6", "space_group": "Fddd", "property": "large polarons", "method": {"name": "r²SCAN, by Fröhlich's model and Feynman's solution of it, from the band masses, the Born charges and the vibrations at Γ", "program": "dft", "known_error": "In our tests on six simple semiconductors and halides, the electrons' coupling lay within 20% of the value that follows from measurements in five (listed by Devreese, arXiv:cond-mat/0004497) and was half of it in CuCl (whose measured phonon we took from memory), and holes, edges of d or f bands and compounds of Pb, Bi or Po weren't tested."}, "notes": ["Masses are in electron masses, at the polar phonons' energy from each band edge, and α is the Fröhlich coupling. The model leaves out short-range forces, which can trap a carrier whatever its α.", "Here k is in the reciprocal vectors of the cell that is given.", "The remaining notes are on the crystal's structure and ground state.", "The gap in r²SCAN is typically 20 to 30% too narrow, by our tests."], "values": {"electron_frohlich_coupling": 1.71, "electron_polaron_binding_meV": 83, "electron_polaron_mass_m_e": 0.53, "hole_frohlich_coupling": 4.52, "hole_polaron_binding_meV": 229, "hole_polaron_mass_m_e": null, "mean_longitudinal_polar_phonon_meV": 47}, "structure": {"origin_choice": 2, "cell": {"a": 7.737, "b": 10.449, "c": 19.828}, "sites": [["Sr", "16g", 0.125, 0.125, 0.2912], ["Sr", "16g", 0.125, 0.125, 0.4741], ["Mg", "8a", 0.125, 0.125, 0.125], ["Si", "16e", 0.4675, 0.125, 0.125], ["N", "16f", 0.125, 0.4979, 0.125], ["N", "32h", 0.0871, 0.3707, 0.4456]], "relaxed_in": "r²SCAN", "starting_structure": "a guess, made by putting other elements into another crystal's structure, and relaxing or resizing it with learned potentials"}, "ground_state": {"method": "r²SCAN", "program": "dft", "energy_above_hull_meV_per_atom": 0, "magnetic_order": "none"}, "notes_on_the_results": {"notes": ["ε∞ is 4.73 and ε₀ is 17.9, and 1/ε∞ − 1/ε₀, as a mean over directions, is 0.155. The longitudinal polar modes that screen most lie between 22 and 111 meV. One mean stands for them only roughly.", "Electrons, at Γ: the conductivity mass is 0.39, and α uses ⟨√m⟩² = 0.38. Summed over the polar modes, α is 1.71, and with a mean phonon of 47 meV the length √(ħ/2mω) is 14.6 Å. The polaron is bound by 82.8 meV, and its mass is 0.53.", "Holes, at a point near k = (0.47, 0, 0.01): the conductivity mass is 1.7, and α uses ⟨√m⟩² = 2.7. Summed over the polar modes, α is 4.52, and with a mean phonon of 47 meV the length √(ħ/2mω) is 5.4 Å. The polaron is bound by 229 meV, and its mass is 11. With the band's anisotropy, the coupling adds to the polaron's mass, to first order, as α = 7.47 would in a round band. By direction and band, the masses run from about 0.54 to 18 or more, so one mass stands for them only roughly. The polaron's mass counts as no value, since at so strong a coupling it rises steeply with any error in α, and the carrier may trap itself.", "Each band within 0.12 eV of an edge is calculated out to 0.4 Å⁻¹ from it, and interpolated smoothly between the calculated directions. The conductivity mass is from the carriers' mean squared speed in those bands, by Boltzmann's weights. Their kT is set to two fifths of the phonons' energy, so that a parabolic band's current would be carried at that energy.", "For the coupling and the range of masses, a band is taken as a parabola in each direction, which understates α and the polaron's mass where it flattens further out. Where it doesn't reach the phonons' energy, the parabola is fitted where it comes nearest to that, and is rough. In the coupling, a split-off band counts by its Boltzmann factor at 300 K, or is left out if it's over 0.04 eV away and flat in some direction. A polaron's mass is the conductivity mass times the factor that Feynman's whole solution gives for the ellipsoid that best fits its band."]}, "run_times": {"this_property": ["r²SCAN DFPT Γ-point phonons, permittivity and Born charges with their ground state (26 atoms, 48 k-points, further k-points of its own for the field's response): 71 s on 16 vCPUs (AMD EPYC).", "r²SCAN single point with band energies, 2 runs (26 atoms, 32 k-points): 16 s (bands at 56 k-points) and 35 s (bands at 197 k-points) on 16 vCPUs (AMD EPYC).", "r²SCAN single point with band energies (26 atoms, 32 k-points, bands at 1 k-point): 15 s on 4 vCPUs (AMD EPYC).", "Together these used 34 vCPU-minutes."]}}